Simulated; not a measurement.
{"formula": "BaSrSiO4", "space_group": "P2_1/m", "property": "elastic stiffness", "method": {"name": "r²SCAN, from the stresses under strains of about 1% with the atoms relaxed, at 0 K", "program": "dft", "known_error": "In our tests of r²SCAN on semiconductors and insulators without moments, the bulk modulus was typically 6% from the measured one (167 crystals), and the shear modulus 4%, mostly too high (57)."}, "notes": ["The constants are the independent ones, in Voigt's notation, with x along a and y in the plane of a and b.", "The first three moduli are a polycrystal's, as Hill's means of Reuss's and Voigt's bounds, and they give the sound speeds and the Debye temperature. The hydrostatic bulk modulus is a single crystal's, in the limit of zero pressure. The minimum conductivity is Cahill's estimate of what vibrations alone would carry in the same solid fully disordered, at high temperature, and isn't the crystal's.", "An elastically stable crystal can still have unstable vibrations.", "The remaining notes are on the crystal's structure and ground state.", "The gap in r²SCAN is typically 20 to 30% too narrow, by our tests."], "caution": "Some of these results are doubtful; see the notes after them.", "structure": {"cell": {"a": 5.589, "b": 5.797, "c": 7.3, "beta": 109.53}, "sites": [["Ba", "2e", 0.1864, 0.25, 0.4212], ["Sr", "2e", 0.3058, 0.25, 0.974], ["Si", "2e", 0.7273, 0.25, 0.8012], ["O", "2e", 0.8802, 0.25, 0.0357], ["O", "2e", 0.9228, 0.25, 0.6768], ["O", "4f", 0.4606, 0.5249, 0.2514]], "relaxed_in": "r²SCAN", "starting_structure": "a calculated one, made by putting other elements into a structure from the Materials Project or the Crystallography Open Database and relaxing it with the learned potential PET-OMat"}, "values": {"bulk_modulus_GPa": 58.5, "shear_modulus_GPa": 22.8, "young_modulus_GPa": 60.5, "poisson_ratio": 0.33, "elastically_stable": true, "elastic_constants_GPa": {"C11": 90.5, "C12": 32.0, "C13": 55.9, "C22": 93.6, "C23": 49.3, "C33": 138, "C44": 27.7, "C55": 38.4, "C66": 10.0, "C15": -32.5, "C25": -4.9, "C35": -5.2, "C46": -5.4}, "density_g_per_cm3": 4.72, "hydrostatic_bulk_modulus_GPa": 50.6, "bulk_modulus_bounds_GPa": [50.6, 66.3], "shear_modulus_bounds_GPa": [18.0, 27.6], "universal_anisotropy_index": 3.0, "bulk_over_shear_modulus": 2.56, "young_moduli_along_x_y_z_GPa": [42.5, 73.7, 87.4], "linear_compressibilities_along_x_y_z_per_TPa": [12.8, 6.9, 0.04], "longitudinal_sound_speed_km_per_s": 4.34, "transverse_sound_speed_km_per_s": 2.2, "mean_sound_speed_km_per_s": 2.46, "debye_temperature_K": 291, "minimum_lattice_thermal_conductivity_W_per_m_K": 0.77}, "ground_state": {"method": "r²SCAN", "program": "dft", "energy_above_hull_meV_per_atom": 67, "magnetic_order": "none"}, "notes_on_the_results": {"notes": ["The crystal is so anisotropic that its polycrystal's shear modulus, and what follows from that, is only a rough guide.", "The remaining notes are on the crystal's structure and ground state.", "The crystal lies 67 meV per atom above another structure of this formula, one built by analogy with a form of SrPbSiO₄, in space group P2_12_12_1."]}, "run_times": {"this_property": ["r²SCAN relaxation in a fixed cell for the elastic constants, 9 runs (14 atoms, 90 k-points): from 11 s (2 steps) to 17 s (5 steps) on 16 vCPUs, summing to 2.2 min."]}}